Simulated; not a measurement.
{"material": "amorphous C₈₃N₉Si₈ at 2.609 g/cm³", "family": "covalent amorphous films", "design": {"base": "C", "second": "N", "second_percent": 9, "third": "Si", "third_percent": 8, "fourth": null, "fourth_percent": 0, "packing": 78}, "nominal_atomic_percent": {"C": 83.0, "N": 9.0, "Si": 8.0}, "method": "Learned potentials (NEPs) cooled 6 melts of about 99 atoms (starting temperature 4600 to 5200 K) at 10 to 670 K/ps, at the design's density. Of several coolings of each, the amorphous one of lowest energy was annealed by the learned potential PET-MAD. The amorphous ones were 5 from NEP89. r²SCAN+rVV10 then relaxed each glass's atoms at 0 K. Springs hindered gas molecules from forming while it was hot, and where there is Si they also hinder any O from bonding to C or H. The density is an input. So fast a quench leaves far more dangling bonds than a real film has, and the composition may really crystallise or unmix. VASP then calculated the cells in r²SCAN+rVV10 at one k-point, without spin. A cell counts as relaxed if no force is over 0.15 eV/Å. A learned potential proposes how the ions follow a strain or a field, and directions in which it slides are pinned. That can leave one cell's modulus a fifth too high. The moduli are Voigt's averages, an upper bound. Neighbours are counted within 0.4 Å of the sum of their covalent radii but not across four-membered rings, and their means are over the atoms other than hydrogen. The mean bond length averages each kind of bond's median, and leaves out bonds to hydrogen. The formation energy is from the elements' crystals and molecules, whose runs had their own cutoff and k-meshes, with no correction. The electrons' responses are plain r²SCAN's. The spectrum is of independent electrons on a finer mesh, with the empty bands raised by HSE06's shift. The index is at 633 nm, from ε∞ in a finite field, with that spectrum's dispersion. A defect's absorption can pull a cell's index below √ε∞.", "check_against_measurements": {"summary": "Against measurements on deposited films, at their measured densities, this method's mean error, and its root-mean-square error in a change, were: Young's modulus 15% high and 31% (9 cases, and 4 with no value); index 31% high and 76% (10 cases, and 7 with no value); dielectric constant κ 4% low and 23% (13 cases, and 1 with no value). Over amorphous materials of all sorts, they were 1% high and 2% for 50 bond lengths, and 1% high and 13% for 53 coordination numbers. The index did no better than predicting no change. No formation energy or thermal conductivity was compared.", "properties": {"Young's modulus": {"bar": "missed, with an error in a change of 31%, against a bar of 22% and 143% for predicting no change", "least_change_taken_as_resolved": "37%"}, "dielectric constant κ": {"bar": "missed, with an error in a change of 23%, against a bar of 15% and 40% for predicting no change", "least_change_taken_as_resolved": "27%"}, "mean bond length": {"bar": "missed, with an error in a change of 2.7% among films, against a bar of 2% and 22% for predicting no change", "least_change_taken_as_resolved": "4%"}, "mean coordination number": {"bar": "missed, with an error in a change of 13% (15% among films), against a bar of 10% and 69% for predicting no change", "least_change_taken_as_resolved": "17%"}}, "failed": {"refractive index": "an error in a change of 76%, against a bar of 3.5% and 18% for predicting no change"}}, "caution": "Some of these results are doubtful; see the notes after them.", "density_g_per_cm3": {"mean": 2.609, "standard_error": 0.0, "cells": 5}, "youngs_modulus_gpa": {"mean": 320.578, "standard_error": 12.021, "cells": 5}, "mean_coordination": {"mean": 3.231, "standard_error": 0.031, "cells": 5}, "mean_bond_length_angstrom": {"mean": 1.516, "standard_error": 0.011, "cells": 5}, "formation_energy_ev_per_atom": {"mean": 0.441, "standard_error": 0.03, "cells": 5}, "pressure_gpa": {"mean": 3.163, "standard_error": 2.1, "cells": 5}, "reuss_lower_bound_on_youngs_modulus_gpa": 250.921, "neighbours": {"C": {"C": {"number": 2.92, "median_distance_angstrom": 1.446}, "N": {"number": 0.107, "median_distance_angstrom": 1.391}, "Si": {"number": 0.179, "median_distance_angstrom": 1.895}}, "N": {"C": {"number": 1.0, "median_distance_angstrom": 1.391}, "Si": {"number": 1.795, "median_distance_angstrom": 1.735}}, "Si": {"C": {"number": 1.85, "median_distance_angstrom": 1.895}, "N": {"number": 1.975, "median_distance_angstrom": 1.735}, "Si": {"number": 0.15, "median_distance_angstrom": 2.318}}}, "notes_on_the_results": {"remarks": ["1 of the 6 melts ended with crystallites or stacked layers, and is left out.", "Cell 2 gave no response to a field. The electrons didn't reach self-consistency.", "Cell 3 gave no response to a field. Its gap in r²SCAN is under 0.25 eV, which is too narrow for a finite field.", "Cell 4 gave no response to a field. Its gap in r²SCAN is under 0.25 eV, which is too narrow for a finite field.", "HSE06's highest filled and lowest empty levels at Γ, which may be a defect's, lie 0.53, 0.82, 0.31 eV apart in the cells. It puts the six levels on each side of the gap 0.52 eV further apart, on average, than r²SCAN does."]}, "run_times": ["melt and quenches on learned NEPs in LAMMPS, and an anneal on PET-MAD-S 1.6, 6 runs (97 to 104 atoms): 2,959 to 5,790 s each on 4 vCPUs (AMD EPYC, Intel Xeon).", "r²SCAN+rVV10 relaxation in VASP, 5 runs (97 to 103 atoms): 357 to 554 s each on 16 vCPUs (AMD EPYC, Intel Xeon).", "a step, with no result, 3 runs: 27 to 2,433 s each on 16 vCPUs (AMD EPYC, Intel Xeon).", "r²SCAN+rVV10 elastic constants in VASP, 5 runs (97 to 103 atoms): 531 to 847 s each on 16 vCPUs (AMD EPYC, Intel Xeon).", "HSE06 levels in VASP, 3 runs (97 to 103 atoms): 60 to 75 s each on 16 vCPUs (AMD EPYC).", "r²SCAN optical spectrum in VASP, 3 runs (97 to 103 atoms): 284 to 364 s each on 16 vCPUs (AMD EPYC, Intel Xeon)."]}